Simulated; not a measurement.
{"formula": "Ca3Zn2Al9", "space_group": "Immm", "property": "electric field gradients and quadrupole couplings", "method": {"name": "r²SCAN", "program": "dft", "known_error": "In our tests on 74 crystals, 83 quadrupole couplings of various elements lay typically 10% from the measured ones, and within 25% four times in five, though small ones can be far off."}, "notes": ["The gradients are for atoms at rest. Vzz is the tensor's principal value of largest size. A coupling is the size of eQVzz/h, for the isotope's tabulated quadrupole moment Q (Stone, IAEA, INDC(NDS)-0833, 2021). A site's number counts its element's sites in the structure's order."], "caution": "Some of these results are doubtful; see the notes after them.", "values": {"sites": {"Ca1": {"Vzz_1e21_V_per_m2": -1.06, "asymmetry": 0.84, "isotope": "43Ca", "quadrupole_coupling_size_MHz": 1.05, "highest_NQR_line_MHz": 0.208}, "Ca2": {"Vzz_1e21_V_per_m2": 0.67, "asymmetry": 0.15, "isotope": "43Ca", "quadrupole_coupling_size_MHz": 0.663, "highest_NQR_line_MHz": 0.142}, "Zn": {"Vzz_1e21_V_per_m2": 1.25, "asymmetry": 0.8, "isotope": "67Zn", "quadrupole_coupling_size_MHz": 3.68, "highest_NQR_line_MHz": 1.01}, "Al1": {"Vzz_1e21_V_per_m2": -1.52, "asymmetry": 0.33, "Vzz_axis": "along c", "isotope": "27Al", "quadrupole_coupling_size_MHz": 5.39, "highest_NQR_line_MHz": 1.59}, "Al2": {"Vzz_1e21_V_per_m2": 1.67, "asymmetry": 0.9, "Vzz_axis": "at 76° to its shortest bond (to Al)", "isotope": "27Al", "quadrupole_coupling_size_MHz": 5.94, "highest_NQR_line_MHz": 1.6}, "Al3": {"Vzz_1e21_V_per_m2": 0.43, "asymmetry": 0.73, "Vzz_axis": "towards a neighbouring Al", "isotope": "27Al", "quadrupole_coupling_size_MHz": 1.53, "highest_NQR_line_MHz": 0.422}}}, "structure": {"cell": {"a": 4.354, "b": 10.136, "c": 12.519}, "sites": [["Ca", "2a", 0, 0, 0], ["Ca", "4i", 0, 0, 0.3082], ["Zn", "4h", 0, 0.1993, 0.5], ["Al", "2d", 0.5, 0, 0.5], ["Al", "8l", 0, 0.2799, 0.1377], ["Al", "8l", 0, 0.369, 0.3438]], "relaxed_in": "r²SCAN", "starting_structure": "a calculated one from the Alexandria database"}, "ground_state": {"method": "r²SCAN", "program": "dft", "energy_above_hull_meV_per_atom": 64, "magnetic_order": "none"}, "notes_on_the_results": {"notes": ["At Al3, a coarser mesh of k-points changes the gradient by 7%.", "By Löwdin's projections, Al1's p orbital along the axis of Vzz holds 0.81 electrons, and the two across it 0.84 each on average; Al2's p orbital along the axis of Vzz holds 0.71 electrons, and the two across it 0.83 each on average; Al3's p orbital along the axis of Vzz holds 0.80 electrons, and the two across it 0.82 each on average. These counts move charge from anions to cations, so they compare only between sites with like neighbours, and to about 0.03 electron. In our tests an imbalance of under 0.2 electron followed the gradient poorly.", "At Ca1, Ca2 and Zn, a coarser mesh of k-points may change the gradient by up to a quarter, or by 0.04 × 10²¹ V/m² where it is small.", "Where the asymmetry is near 1, Vzz's sign and axis say little."]}, "run_times": {"this_property": ["r²SCAN single point with electric field gradients, 2 runs (14 atoms): 14 s (324 k-points) and 20 s (675 k-points) on 16 vCPUs (Intel Xeon).", "r²SCAN single point (14 atoms, 324 k-points): 17 s on 16 vCPUs (Intel Xeon).", "Together these used 14 vCPU-minutes."]}}